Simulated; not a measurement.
{"formula": "PbFe12O19", "space_group": "P6_3/mmc", "property": "each d shell's own U and V, and the gap and moments with them", "method": {"name": "linear response for U and V, starting from the crystal as relaxed in r²SCAN+U (U = 2.5 eV on Fe)", "program": "dft", "settings": {"element": "Fe"}, "run_in": "PBEsol+U+V", "as_run": ["The DFT code calculated U and V by linear response in PBEsol, in the ground state's magnetic order and with no atom moved, and repeated that until they were self-consistent."], "by_quantity": ["band gap, spin moment of Fe: PBEsol with its own U and V"], "in_general": "U, the repulsion within a d shell, and V, that with the ligands' p shells, come from their occupations' response to shifted levels, self-consistently in PBEsol, on the ground state's structure and magnetic order. A U belongs to its functional and orbitals, here the 2+ ions'. Gaps missed measured ones by 0.7 eV on average. A 3d oxide's valence top can be falsely O p, as in LiCoO₂. The DFT code calculates the states, their responses and each U and V. Our own scripts take means, gaps and orbitals' shares from its outputs, and the middle of any V that it gives only as a range.", "caveats": ["U and V are calculated, but the orbitals on which they act were chosen here partly for giving gaps nearer to some measured ones, perhaps including this crystal's."]}, "notes": ["The DFT code calculated U and V by linear response in PBEsol, in the ground state's magnetic order and with no atom moved, and repeated that until they were self-consistent."], "values": {"mean_U_by_linear_response_in_eV": 6.18, "mean_V_to_the_ligands_by_linear_response_in_eV": 1.09, "band_gap_by_PBEsol+U+V_in_eV": 2.45, "largest_moment_of_an_atom_by_PBEsol+U+V_in_μB": 3.9, "d_share_of_the_valence-band_top_by_PBEsol+U+V_in_%": 15}, "structure": {"cell": {"a": 5.906, "c": 23.056}, "sites": [["Pb", "2c", "1/3", "2/3", 0.25], ["Fe", "2a", 0, 0, 0], ["Fe", "2b", 0, 0, 0.25], ["Fe", "4f", "1/3", "2/3", 0.5272], ["Fe", "4f", "1/3", "2/3", 0.6909], ["Fe", "12k", 0.1687, 0.3374, 0.1091], ["O", "4e", 0, 0, 0.152], ["O", "4f", "1/3", "2/3", 0.0552], ["O", "6h", 0.8178, 0.6356, 0.25], ["O", "12k", 0.1568, 0.3136, 0.5525], ["O", "12k", 0.4966, 0.9932, 0.1507]], "relaxed_in": "r²SCAN+U (U = 2.5 eV on Fe)", "starting_structure": "a calculated one from the Materials Project"}, "notes_on_the_results": {"notes": ["U: Fe1 6.10, Fe2 6.26, Fe3 6.42, Fe4 6.47 and Fe5 6.00 eV. V: Fe–O 1.43 eV at 1.86 Å and 0.87 eV at 2.26 Å, with 0.86 to 1.42 eV at lengths between.", "Raising the d levels of one Fe atom drives electrons out of its shell at 0.204 per eV with the potential held, and at 0.0954 once the other electrons have responded, on average over the Fe atoms. U is roughly the difference of those two rates' reciprocals.", "Occupations of the natural d orbitals, out of 1: Fe1, 5.77 electrons, majority 1.00 × 5 and minority 0.28 × 2, 0.08 × 3; Fe2, 5.85 electrons, majority 0.99 × 5 and minority 0.24 × 2, 0.17, 0.12 × 2; Fe3, 5.86 electrons, majority 0.99 × 5 and minority 0.21 × 3, 0.13 × 2. The other atoms' are left out.", "Band gap: U and V give 2.45 eV, the same U alone gives 2.12 eV, and plain PBEsol gives none.", "Moments within atomic spheres, with U and V, with the same U alone and with neither, in turn: Fe1 3.90, 3.96 and 3.54; Fe2 3.67, 3.77 and 3.26; Fe3 3.68, 3.78 and 3.17; Fe4 3.85, 3.93 and 3.13; Fe5 3.83, 3.89 and 3.47 μB.", "Within 0.3 eV of the k-mesh's band edges, the valence band is 84% O p and 15% Fe d, and the conduction band 89% Fe d and 6% O p. Here d is counted on the 2+ ions' orbitals. So large a U sinks the filled d levels too far: the top came out mostly O p even in oxides whose real top is a 3d shell's, such as LiCoO₂, so this can't show whether the real top is d or p.", "The valence band's top has the majority spin, by 0.35 eV, and the conduction band's bottom has the minority spin, by 0.49 eV."]}, "run_times": {"this_calculation": ["PBEsol+U+V self-consistent Hubbard parameters by DFPT with ground states and bands (64 atoms, 4 k-points, 4-point q-mesh, spin-polarised): 50 min on 60 vCPUs (AMD EPYC)."]}}